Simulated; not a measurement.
{"material": "amorphous Al₀.₅B₀.₅O₀.₆N₀.₆ on Si", "family": "amorphous insulators on silicon, germanium and other cubic channels", "design": {"channel": "Si", "host": "B", "guest": "Al", "share": 0.5, "nitrogen": 0.5}, "what": "one cell of amorphous Al₀.₅B₀.₅O₀.₆N₀.₆", "formula": "Al32B32N38O39", "method": "Quenched from the melt with the learned potential PET-MAD, which also gave the vibrations, and relaxed with its cell in r²SCAN (our DFT code). The gap with vibrations is from one snapshot, so its difference from the gap at rest is noisy. A gap is at Γ. It passes over one filled level for every 20 anions, and up to as many empty ones that are spread over fewer than ten atoms. The optical permittivity is from r²SCAN in VASP.", "check_against_measurements": {"summary": "This method failed its check, against internal photoemission from one group on 12 channels and photoemission from seven groups on silicon. Between channels, a change in the insulator's conduction edge over the channel's valence edge was 0.68 eV off (root mean square), where 0.5 was allowed and predicting no change gives 0.70. A change of insulator was 0.69 eV off for electrons, against 0.64, and 0.87 for holes, against 0.92. Without silica, both were about twice as far off as predicting no change. Against internal photoemission, the conduction edges of insulators other than silica lay 0.5 eV too low on silicon, on average, and 0.5 eV too high on germanium. Barriers for holes were 0.7 eV too high on average, and Al₂O₃'s and HfO₂'s on silicon 0.9 to 2.3 eV too high. Nine of the alloy channels weren't compared, SiGe among them. The channel's gap, which the barrier for electrons subtracts, is unchecked, as are the density, the permittivity and the bonds.", "properties": {}}, "caveats": ["By our own rule, a cell is partly crystallised if its cations' strongest Bragg peak is over half a perfect crystal's. Glassy ones have 0.15 to 0.4 of it, and some lie between.", "The hybrid's gaps of these glasses can miss those of real films by about 2 eV either way. Silica's is 9.9 eV against a measured 8.9 (Afanas'ev and Stesmans, 2000)."], "quench_ps": 14.4, "partly_crystallised": false, "density_g_cm3": 2.373, "optical_permittivity_zz": 3.071, "gap_ev": {"r2scan": 3.661, "hse06": 4.551, "dielectric_dependent_pbe0": 5.945, "dielectric_dependent_pbe0_with_vibrations": 5.529}, "cations": {"Al": {"anions_around": 4.188, "median_bond_angstrom": 1.847}, "B": {"anions_around": 2.875, "median_bond_angstrom": 1.421}}, "largest_force_left_ev_angstrom": 0.026, "structure_from_learned_potential": {"lattice_angstrom": [[11.822, 0.0, 0.0], [0.0, 11.822, 0.0], [0.0, 0.0, 11.822]], "sites_fractional": [["O", 0.5936, 0.2118, 0.8744], ["O", 0.0364, 0.1465, 0.7578], ["N", 0.3407, 0.79, 0.399], ["B", 0.2063, 0.8548, 0.0746], ["N", 0.2101, 0.3226, 0.7822], ["O", 0.3896, 0.3285, 0.9502], ["O", 0.3611, 0.7162, 0.175], ["N", 0.7829, 0.1957, 0.2688], ["O", 0.3721, 0.6452, 0.7945], ["O", 0.9385, 0.721, 0.7601], ["B", 0.0936, 0.4299, 0.0483], ["N", 0.5623, 0.6394, 0.4501], ["B", 0.3499, 0.6216, 0.1067], ["Al", 0.3574, 0.3386, 0.7947], ["Al", 0.4497, 0.1877, 0.926], ["B", 0.7797, 0.4439, 0.6308], ["O", 0.8128, 0.6033, 0.1563], ["Al", 0.1841, 0.6467, 0.9653], ["B", 0.613, 0.6571, 0.5631], ["B", 0.611, 0.6887, 0.187], ["B", 0.4805, 0.2238, 0.2632], ["B", 0.2125, 0.9514, 0.7159], ["Al", 0.598, 0.4998, 0.7664], ["N", 0.2128, 0.9221, 0.1863], ["Al", 0.0451, 0.016, 0.8414], ["B", 0.4132, 0.8801, 0.4528], ["Al", 0.8042, 0.9098, 0.8805], ["N", 0.822, 0.5197, 0.9187], ["Al", 0.3262, 0.7924, 0.8528], ["N", 0.3539, 0.6501, 0.9886], ["B", 0.9758, 0.7535, 0.318], ["Al", 0.8504, 0.4891, 0.0695], ["O", 0.9934, 0.3002, 0.6325], ["N", 0.2853, 0.8911, 0.9874], ["N", 0.7127, 0.1384, 0.6853], ["N", 0.1666, 0.9654, 0.4793], ["Al", 0.6216, 0.1343, 0.5646], ["O", 0.9367, 0.9561, 0.9111], ["N", 0.9018, 0.6891, 0.3985], ["O", 0.2968, 0.8799, 0.7359], ["N", 0.3337, 0.5054, 0.1476], ["B", 0.024, 0.7532, 0.0946], ["Al", 0.8687, 0.664, 0.8896], ["O", 0.4896, 0.334, 0.2392], ["N", 0.2331, 0.0637, 0.6605], ["O", 0.3607, 0.5304, 0.3421], ["O", 0.7865, 0.9384, 0.7179], ["N", 0.6953, 0.0225, 0.8685], ["O", 0.9695, 0.4052, 0.8299], ["N", 0.5416, 0.5682, 0.8979], ["B", 0.8848, 0.6865, 0.1305], ["B", 0.9721, 0.1051, 0.4619], ["Al", 0.861, 0.5353, 0.4088], ["B", 0.1776, 0.0289, 0.1924], ["N", 0.5746, 0.5877, 0.2427], ["N", 0.183, 0.0631, 0.8992], ["B", 0.4931, 0.9145, 0.6388], ["Al", 0.3938, 0.0899, 0.6689], ["Al", 0.0828, 0.7612, 0.7347], ["O", 0.3881, 0.1859, 0.7865], ["Al", 0.2846, 0.4049, 0.027], ["Al", 0.6908, 0.1078, 0.1748], ["B", 0.8013, 0.2835, 0.2012], ["N", 0.4741, 0.8539, 0.5488], ["B", 0.8659, 0.413, 0.8785], ["B", 0.6245, 0.5843, 0.36], ["O", 0.4067, 0.984, 0.3931], ["N", 0.7181, 0.1626, 0.0352], ["N", 0.1605, 0.33, 0.0885], ["Al", 0.4575, 0.0399, 0.1088], ["O", 0.5337, 0.0579, 0.9786], ["Al", 0.7119, 0.2632, 0.7817], ["O", 0.1063, 0.5183, 0.6949], ["O", 0.6787, 0.1561, 0.4338], ["N", 0.7461, 0.7632, 0.8578], ["Al", 0.4415, 0.7964, 0.0515], ["Al", 0.3363, 0.848, 0.2526], ["O", 0.1635, 0.4991, 0.2779], ["Al", 0.4249, 0.5744, 0.6742], ["Al", 0.2008, 0.815, 0.4736], ["N", 0.1454, 0.1348, 0.1943], ["N", 0.9362, 0.7127, 0.0203], ["O", 0.8916, 0.8272, 0.5699], ["O", 0.332, 0.5961, 0.5611], ["N", 0.1424, 0.7539, 0.0706], ["O", 0.5322, 0.1417, 0.1904], ["O", 0.4463, 0.906, 0.164], ["B", 0.4297, 0.6091, 0.8945], ["B", 0.1524, 0.0535, 0.5602], ["N", 0.4698, 0.1249, 0.5403], ["B", 0.7822, 0.1728, 0.3897], ["O", 0.7197, 0.5242, 0.377], ["N", 0.9599, 0.7549, 0.2016], ["Al", 0.9976, 0.745, 0.5093], ["Al", 0.4708, 0.4786, 0.2341], ["O", 0.1776, 0.7221, 0.84], ["N", 0.49, 0.8196, 0.9045], ["B", 0.7299, 0.0379, 0.7484], ["B", 0.4333, 0.096, 0.4294], ["B", 0.2735, 0.5113, 0.264], ["O", 0.9957, 0.462, 0.0842], ["Al", 0.8058, 0.7865, 0.6926], ["N", 0.0642, 0.8197, 0.3805], ["O", 0.7427, 0.8993, 0.3749], ["Al", 0.1111, 0.4315, 0.8179], ["Al", 0.7912, 0.7902, 0.458], ["O", 0.9682, 0.4669, 0.3294], ["O", 0.9856, 0.0165, 0.3866], ["Al", 0.61, 0.7095, 0.921], ["B", 0.2673, 0.0166, 0.9674], ["Al", 0.408, 0.6456, 0.4356], ["O", 0.6701, 0.767, 0.2507], ["N", 0.1308, 0.7271, 0.5865], ["O", 0.8784, 0.1713, 0.4533], ["N", 0.0513, 0.1208, 0.5535], ["B", 0.7744, 0.2691, 0.0097], ["N", 0.8612, 0.4873, 0.565], ["Al", 0.5523, 0.9505, 0.8625], ["N", 0.702, 0.3997, 0.702], ["B", 0.6983, 0.8794, 0.2701], ["O", 0.4179, 0.18, 0.3488], ["Al", 0.0085, 0.4396, 0.5947], ["N", 0.8002, 0.346, 0.1091], ["O", 0.0985, 0.9161, 0.7353], ["O", 0.3455, 0.097, 0.022], ["O", 0.7114, 0.7288, 0.5724], ["O", 0.6836, 0.9632, 0.1923], ["B", 0.6524, 0.1196, 0.9416], ["N", 0.8027, 0.3058, 0.8993], ["N", 0.1039, 0.4917, 0.4803], ["Al", 0.1809, 0.5782, 0.5783], ["O", 0.5782, 0.7218, 0.0775], ["Al", 0.1893, 0.1733, 0.7877], ["B", 0.0695, 0.9401, 0.4083], ["O", 0.4479, 0.4341, 0.7294], ["N", 0.1651, 0.4917, 0.9615], ["B", 0.0205, 0.194, 0.6486], ["B", 0.0764, 0.4839, 0.3648], ["N", 0.5013, 0.9872, 0.724], ["N", 0.5714, 0.6099, 0.662], ["B", 0.1486, 0.232, 0.1408]]}, "structure_after_r2scan": {"lattice_angstrom": [[11.806, -0.075, 0.014], [-0.075, 11.655, 0.017], [0.014, 0.017, 12.032]], "sites_fractional": [["O", 0.5936, 0.2151, 0.877], ["O", 0.0394, 0.1453, 0.7526], ["N", 0.3412, 0.7887, 0.3957], ["B", 0.2052, 0.8517, 0.0733], ["N", 0.2124, 0.3232, 0.7739], ["O", 0.3876, 0.3294, 0.9466], ["O", 0.3579, 0.7147, 0.1711], ["N", 0.7825, 0.2011, 0.2693], ["O", 0.3707, 0.645, 0.796], ["O", 0.9376, 0.723, 0.7614], ["B", 0.0923, 0.4301, 0.0443], ["N", 0.5626, 0.6381, 0.4518], ["B", 0.3457, 0.6184, 0.1049], ["Al", 0.3587, 0.3384, 0.7932], ["Al", 0.4494, 0.1884, 0.9246], ["B", 0.7776, 0.4463, 0.6326], ["O", 0.8095, 0.6032, 0.1549], ["Al", 0.1806, 0.6443, 0.9635], ["B", 0.6117, 0.6592, 0.5633], ["B", 0.6122, 0.6888, 0.1899], ["B", 0.4799, 0.2237, 0.2638], ["B", 0.2147, 0.9509, 0.7167], ["Al", 0.5948, 0.5048, 0.7649], ["N", 0.2107, 0.9182, 0.1845], ["Al", 0.0459, 0.0163, 0.8384], ["B", 0.4134, 0.8799, 0.452], ["Al", 0.8038, 0.9118, 0.8793], ["N", 0.8297, 0.52, 0.92], ["Al", 0.3252, 0.7926, 0.8563], ["N", 0.3523, 0.6453, 0.9883], ["B", 0.9765, 0.752, 0.3188], ["Al", 0.8551, 0.4917, 0.0686], ["O", 0.9876, 0.2988, 0.6304], ["N", 0.281, 0.8913, 0.9864], ["N", 0.7124, 0.1421, 0.6877], ["N", 0.1707, 0.9653, 0.4791], ["Al", 0.6274, 0.1407, 0.5649], ["O", 0.9366, 0.9581, 0.909], ["N", 0.9004, 0.6897, 0.3994], ["O", 0.2983, 0.8798, 0.7406], ["N", 0.3279, 0.5019, 0.1482], ["B", 0.0222, 0.7525, 0.097], ["Al", 0.8693, 0.6679, 0.8922], ["O", 0.4846, 0.3341, 0.2338], ["N", 0.2368, 0.0627, 0.6585], ["O", 0.3573, 0.5296, 0.3404], ["O", 0.787, 0.9402, 0.7198], ["N", 0.6958, 0.0255, 0.8688], ["O", 0.9715, 0.4004, 0.8308], ["N", 0.5408, 0.5687, 0.8969], ["B", 0.8815, 0.6899, 0.132], ["B", 0.9785, 0.1079, 0.4589], ["Al", 0.8571, 0.5336, 0.4094], ["B", 0.1712, 0.0246, 0.1914], ["N", 0.5715, 0.589, 0.2466], ["N", 0.1848, 0.064, 0.8945], ["B", 0.4925, 0.9085, 0.6397], ["Al", 0.3992, 0.0876, 0.6689], ["Al", 0.0835, 0.7591, 0.7336], ["O", 0.3905, 0.1837, 0.7861], ["Al", 0.2828, 0.4018, 0.0252], ["Al", 0.6888, 0.1115, 0.177], ["B", 0.8078, 0.2869, 0.2001], ["N", 0.466, 0.851, 0.5501], ["B", 0.8689, 0.4112, 0.88], ["B", 0.6227, 0.5834, 0.3616], ["O", 0.4138, 0.9855, 0.3943], ["N", 0.7148, 0.1633, 0.0375], ["N", 0.1557, 0.3264, 0.0833], ["Al", 0.4555, 0.0409, 0.1061], ["O", 0.5333, 0.0581, 0.9783], ["Al", 0.7112, 0.2661, 0.785], ["O", 0.1034, 0.5168, 0.6918], ["O", 0.6873, 0.1571, 0.437], ["N", 0.7446, 0.7634, 0.8581], ["Al", 0.4434, 0.7935, 0.0547], ["Al", 0.3348, 0.8452, 0.2503], ["O", 0.1597, 0.4935, 0.2807], ["Al", 0.4218, 0.5779, 0.6745], ["Al", 0.2032, 0.8136, 0.4734], ["N", 0.1358, 0.1307, 0.192], ["N", 0.9306, 0.7212, 0.0238], ["O", 0.8954, 0.8275, 0.5704], ["O", 0.3313, 0.5937, 0.5604], ["N", 0.1404, 0.7487, 0.0701], ["O", 0.529, 0.1402, 0.192], ["O", 0.445, 0.9057, 0.1626], ["B", 0.4285, 0.608, 0.8944], ["B", 0.1563, 0.0533, 0.5593], ["N", 0.4757, 0.125, 0.5426], ["B", 0.7882, 0.176, 0.3878], ["O", 0.7165, 0.5206, 0.3757], ["N", 0.9612, 0.7542, 0.2041], ["Al", 0.9987, 0.7427, 0.5089], ["Al", 0.4661, 0.4794, 0.2342], ["O", 0.1749, 0.7197, 0.8401], ["N", 0.4896, 0.8187, 0.9101], ["B", 0.7295, 0.0408, 0.7496], ["B", 0.4403, 0.0978, 0.433], ["B", 0.2695, 0.5082, 0.2641], ["O", 0.0013, 0.4732, 0.0869], ["Al", 0.8085, 0.7883, 0.6922], ["N", 0.0676, 0.8166, 0.3815], ["O", 0.7438, 0.9005, 0.3776], ["Al", 0.1118, 0.4287, 0.8136], ["Al", 0.7934, 0.7923, 0.461], ["O", 0.9635, 0.4619, 0.3329], ["O", 0.991, 0.0165, 0.3867], ["Al", 0.611, 0.7086, 0.926], ["B", 0.2655, 0.0179, 0.9654], ["Al", 0.408, 0.6434, 0.4359], ["O", 0.6722, 0.7675, 0.2528], ["N", 0.1317, 0.7276, 0.5869], ["O", 0.8878, 0.1771, 0.4457], ["N", 0.0558, 0.1218, 0.5515], ["B", 0.7759, 0.2682, 0.0104], ["N", 0.8578, 0.4892, 0.5645], ["Al", 0.5531, 0.9495, 0.8625], ["N", 0.7007, 0.4043, 0.7059], ["B", 0.6999, 0.8811, 0.274], ["O", 0.4253, 0.1846, 0.3553], ["Al", 0.0045, 0.4398, 0.5934], ["N", 0.8076, 0.3456, 0.1063], ["O", 0.0999, 0.915, 0.7348], ["O", 0.3438, 0.0987, 0.0215], ["O", 0.7119, 0.7312, 0.5731], ["O", 0.6843, 0.9659, 0.1982], ["B", 0.651, 0.1209, 0.9433], ["N", 0.8038, 0.3035, 0.9009], ["N", 0.0993, 0.4947, 0.4796], ["Al", 0.18, 0.5768, 0.5776], ["O", 0.5801, 0.7205, 0.0809], ["Al", 0.1933, 0.172, 0.7818], ["B", 0.0738, 0.9392, 0.4091], ["O", 0.4486, 0.4359, 0.7286], ["N", 0.1651, 0.4873, 0.9566], ["B", 0.0219, 0.1931, 0.6454], ["B", 0.0721, 0.4814, 0.3665], ["N", 0.5046, 0.9811, 0.724], ["N", 0.5681, 0.6159, 0.6617], ["B", 0.1411, 0.2289, 0.1384]]}, "run_times": ["r²SCAN and HSE06 on the channel's crystal in our DFT code (8 atoms): 26 s on 16 vCPUs (Intel Xeon).", "melt, quench and vibrations of the glass with PET-MAD, 6 runs (141 atoms): 1,379 to 2,141 s each on 4 vCPUs (Intel Xeon).", "r²SCAN relaxation of the glass in our DFT code, 6 runs (141 atoms): 123 to 477 s each on 16 vCPUs (AMD EPYC, Intel Xeon).", "levels of the glass in our DFT code, once with HSE06 and twice with dielectric-dependent PBE0, 6 runs (141 atoms): 166 to 374 s each on 16 vCPUs (AMD EPYC, Intel Xeon).", "melt and quench of the insulator on the channel with PET-MAD, 10 runs (259 atoms): 639 to 1,161 s each on 16 vCPUs (AMD EPYC, Intel Xeon).", "r²SCAN relaxation of the stack in our DFT code, 10 runs (259 atoms): 107 to 294 s each on 16 vCPUs (AMD EPYC, Intel Xeon)."]}